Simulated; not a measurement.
{"formula": "In5Cl4F3", "space_group": "C2/m", "property": "relaxed structure and formation energy", "method": {"name": "r²SCAN+rVV10", "program": "dft", "known_error": "On layered crystals in our tests, it missed measured formation enthalpies by 0.08 eV per atom and volumes by 1.9% on average. Its competing phases and elements may have used any of our builds. Put on one zero, their energies agreed within 0.13 meV per atom in nine of ten, but about one magnetic run in fifty ended in another state."}, "notes": ["The hull is built from a list of measured and predicted phases of these elements, in the same method. Most of those were relaxed by a learned potential and then loosely by DFT, which in a few left the potential's cell as it was.", "A label such as In1 counts that element's sites, in the structure's order.", "The formation energy is relative to fcc In, Cl₂ molecules and F₂ molecules.", "Our list of phases has no other structure of this formula, so none was compared.", "The gap of a halide in r²SCAN+rVV10 is typically 25 to 35% too narrow, by our tests."], "caution": "Some of these results are doubtful; see the notes after them.", "structure": {"cell": {"a": 15.032, "b": 4.238, "c": 12.536, "beta": 131.31}, "sites": [["In", "2a", 0, 0, 0], ["In", "4i", 0.3408, 0, 0.2919], ["In", "4i", 0.4142, 0, 0.6923], ["Cl", "4i", 0.1281, 0, 0.9456], ["Cl", "4i", 0.148, 0, 0.534], ["F", "2b", 0, 0.5, 0], ["F", "4i", 0.152, 0, 0.2184]], "relaxed_in": "r²SCAN+rVV10", "before_relaxation": {"source": "a calculated one from the Alexandria database", "space_group": "C2/m", "cell": {"a": 15.553, "b": 4.356, "c": 12.017, "beta": 123.5}, "sites": [["In", "2a", 0, 0, 0], ["In", "4i", 0.3049, 0, 0.2383], ["In", "4i", 0.3976, 0, 0.6669], ["Cl", "4i", 0.12, 0, 0.9269], ["Cl", "4i", 0.177, 0, 0.566], ["F", "2b", 0, 0.5, 0], ["F", "4i", 0.1302, 0, 0.2035]]}}, "values": {"formation_energy_eV_per_atom": -1.574, "energy_above_hull_meV_per_atom": 47, "cohesive_energy_eV_per_atom": 3.34, "band_gap_eV": 2.02, "gap_is_direct": false, "least_direct_gap_eV": 2.08, "density_g_per_cm3": 4.28, "volume_Å3_per_atom": 25.0, "magnetic_order": "none", "dimensions_of_bonding": 2, "is_polar": false, "nearest_neighbours_Å": {"In–F": 2.11, "In–Cl": 2.43}, "neighbours": {"In1": "4 F (2 at 2.11 and 2 at 2.12 Å) and 2 Cl at 2.43 Å [InF₄Cl₂ octahedron]", "In2": "1 F at 2.33 Å, 3 Cl (2 at 2.97 and 1 at 3.28 Å) and 1 In at 3.56 Å [InFCl₃, all to one side, with angles of 67, 76, 91 and 120°; 2 more Cl at 3.93 Å]", "In3": "3 F (2 at 2.86 and 1 at 3.16 Å), 5 Cl (1 at 3.08, 2 at 3.15 and 2 at 3.38 Å) and 1 In at 3.56 Å", "Cl1": "2 In at 2.43 and 3.28 Å (84° apart)", "Cl2": "5 In (2 at 2.97, 1 at 3.08 and 2 at 3.15 Å)", "F1": "4 In (2 at 2.12 and 2 at 3.16 Å, the nearest two 180° apart)", "F2": "4 In (1 at 2.11, 1 at 2.33 and 2 at 2.86 Å, the nearest two 120° apart)"}, "lowest_mixture_of_other_formulas": [{"formula": "In7Cl9", "space_group": "Pa-3", "share_of_atoms": 0.593, "formation_energy_eV_per_atom": -1.137, "structure_is_from": "the Materials Project"}, {"formula": "InF3", "space_group": "Pnma", "share_of_atoms": 0.333, "formation_energy_eV_per_atom": -2.841, "structure_is_by_analogy": true}, {"formula": "In", "share_of_atoms": 0.074}], "energy_above_that_mixture_meV_per_atom": 47}, "notes_on_the_results": {"notes": ["DFT reaches this structure both by itself and after a learned potential has taken the relaxation's first steps. No distortion of lower symmetry was looked for, except any that an order of spins or orbitals brings, so the crystal may be unstable against one.", "The crystal's relaxation moved far from the starting structure.", "Through its 2 Cl and 4 F, In1 shares faces with 4 In, edges with 2 In, and corners with 2 In (In–F–In 180°). Through its 3 Cl and 1 F, In2 shares edges with 4 In, and corners with 6 In (In–Cl–In 91 to 169°). Through its 5 Cl and 3 F, In3 shares faces with 4 In, edges with 5 In, and corners with 5 In.", "The strongest bonds, judged by their lengths, form layers, and the shortest contact between those is In–In at 3.56 Å.", "The InF₃ in the mixture lies 9 meV per atom below a measured form, which is in space group R-3c (COD 1535574).", "No moments survive from a start with parallel spins.", "The band gap is indirect, from Γ to a point near k = (0, 0.45, 0). The least direct gap lies at Γ. Here k is in the reciprocal axes of the conventional cell."]}, "run_times": {"relaxation_and_ground_state": ["The learned potential PET-MAD, first guess at the structure, which DFT may not use (12 atoms): 9 s on 4 vCPUs (AMD EPYC).", "r²SCAN+rVV10 single point, 2 runs (12 atoms, 36 k-points, spin-polarised): 12 to 13 s each on 4 vCPUs (Intel Xeon).", "r²SCAN+rVV10 relaxation, 3 runs (12 atoms): from 3 s (36 k-points, 2 steps) to 10 s (135 k-points, 2 steps) on 16 vCPUs, summing to 23 s.", "r²SCAN+rVV10 relaxation, 2 runs (12 atoms, 20 k-points): 22 s (9 steps) and 34 s (10 steps) on 4 vCPUs (Intel Xeon).", "r²SCAN+rVV10 single point with band energies, 3 runs (12 atoms, 36 k-points): from 7 s (bands at 30 k-points) to 12 s (bands at 84 k-points) on 16 vCPUs (Intel Xeon), summing to 27 s.", "Together these used 19 vCPU-minutes."]}}